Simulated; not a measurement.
{"formula": "Ba2InNbO6", "space_group": "Fm-3m", "property": "point defect", "of": {"defect": "Nb vacancy"}, "method": {"name": "DD-RSH-CAM supercell at one k-point, with the atoms held where r²SCAN left them after a search in PBEsol, and corrected for its size", "program": "VASP 6.6.1, with our DFT code for the band gap and the permittivities, and pydefect 0.10.1 for the correction", "known_error": "This sort of defect wasn't checked systematically, but donors' levels deeper than 0.1 eV were 0.4 eV from measured ones on average, and anion vacancies' 0.2 eV."}, "notes": ["Each charge's spin was chosen at a k-point that splits degenerate levels, and in PBEsol unless another came close there, so a higher one may be the true one. Only the nearest neighbours are listed, so longer bonds may be left out.", "The remaining notes are on the crystal's structure and ground state.", "In a wide-gap oxide of Ti, V, Nb, Ta, Mo or W, the gap in r²SCAN is typically 0 to 15% below the measured edge of absorption, by our tests."], "caution": "Some of these results are doubtful; see the notes after them.", "structure": {"cell": {"a": 8.307}, "sites": [["Ba", "8c", 0.25, 0.25, 0.25], ["In", "4a", 0, 0, 0], ["Nb", "4b", 0.5, 0.5, 0.5], ["O", "24e", 0.2603, 0, 0]], "relaxed_in": "r²SCAN", "starting_structure": "a calculated one from the Materials Project"}, "values": {"host_band_gap_eV": 6.28, "stable_charges": [3, 2, -1, -5], "further_charges_may_be_stable": true, "transition_levels": [{"charges": "+3/+2", "above_valence_band_eV": 1.87, "below_conduction_band_eV": 4.41}, {"charges": "+2/-1", "above_valence_band_eV": 2.46, "below_conduction_band_eV": 3.82}, {"charges": "-1/-5", "above_valence_band_eV": null, "below_conduction_band_eV": null}]}, "ground_state": {"method": "r²SCAN", "program": "our DFT code", "energy_above_hull_meV_per_atom": 0, "magnetic_order": "none"}, "notes_on_the_results": {"notes": ["Charges from +3 to −5 were calculated, in a supercell of 60 atoms whose images lie 10.2 Å apart. There, at one mean-value k-point, away from Γ, VASP relaxed 62 defect structures with PBEsol, and then, with r²SCAN, the best at each charge that the defect held. A relaxation stops, often at its first step in the second functional, once it is predicted to gain under 4 meV more in the first or 8 meV in the second, and that gain is counted. One that runs out of steps may have up to 50 meV left. The size correction (after Kumagai and Oba) uses a static permittivity of 29.", "VASP then ran DD-RSH-CAM on nine of the defect's structures and on the perfect cell, with the atoms held. Those are the states that were stable in r²SCAN or might become so, and the hybrid hasn't tested any other charge. The valence-band top is the perfect cell's highest level, moved by r²SCAN's step from its k-point to the true top, and the gap of 6.3 eV is DD-RSH-CAM's by our DFT code. DD-RSH-CAM's share of exact exchange falls from 100% at short range to 22% at long range, which is the inverse of the crystal's electronic permittivity, and is half way between at 0.3 Å. Where a band edge is made of d levels whose shell isn't full, DD-RSH-CAM's gap can be far too wide: by 1 to 3 eV in the monoxides from MnO to NiO (Liu et al., 2020, J. Phys.: Condens. Matter 32, 015502). In our tests it is 0.7 eV too wide in TiO₂, whose shell is empty, and in LiCoO₂, whose cobalt has no moment, it is 6.5 eV where HSE06 gives 4.2.", "A hybrid can put a charge's structures and spins in another order than r²SCAN does, and tends to favour bonds between anions. So any other one that r²SCAN had relaxed was to be repeated too, if by r²SCAN's differences of energy it would come within 0.2 eV of being stable in DD-RSH-CAM, or within 0.8 eV where it has more such bonds than r²SCAN's choice. That added one run, at a charge of +2, but that changes none of the stable states.", "As the Fermi level rises through the gap, the defect's charge goes from +3 to +2, then −1, then −5. (+3/+2) lies 1.87 eV above the valence-band top and 4.41 eV below the conduction-band bottom. (+2/−1) lies 2.46 eV above the valence-band top and 3.82 eV below the conduction-band bottom. It takes more than one electron at once (negative U), and there the charge +1 lies 0.86 eV higher and 0 lies 0.27 eV higher.", "At a charge of −5, its 6 nearest O (at first 1.99 Å away) move about 0.2 Å outwards. At a charge of −1, one O atom nearby moves 1.6 Å towards the site, and then has 2 O at 1.48 Å. At a charge of +2, with one unpaired electron and 91% of the atoms' spin on two O, one O atom nearby moves 1.6 Å, and then has 2 O at 1.46 Å, while one other O atom moves 1.4 Å, and 5 atoms have between them formed 3 O–O bonds of 1.37 to 1.46 Å. At a charge of +3, with two unpaired electrons and 75% of the atoms' spin on two O, one O atom nearby moves 1.6 Å, and then has 2 O at 1.41 Å, while one other O atom moves 1.6 Å, and 5 atoms have between them formed 3 O–O bonds of 1.35 to 1.42 Å.", "At a charge of 0, DD-RSH-CAM leaves a force of 2.9 eV/Å, net of any in the perfect cell, on an atom of a localised state that misses being stable by 0.27 eV, so that state might gain up to some tenths of an eV by relaxing.", "At a charge of −3 or above, the vacancy's holes can bond the anions around it in many ways. So further starting structures brought those anions together, or moved one towards the empty site. The most promising new structures, if any, were also relaxed in r²SCAN, and count where it finds them clearly lower. A still lower one isn't ruled out. At a charge of −5 the correction for the cell's size is 3.2 eV. It takes the charge as a point, and hasn't been tested here at so high a charge, so what rests on that state is less sure than usual. Not every starting structure settled in the search for a distortion that traps a hole at a charge of −5, so a lower state at a charge of −4 may have been missed.", "The study in r²SCAN has these doubts, which the hybrid hasn't tested. With the Fermi level at the conduction-band bottom, In on Nb's site and a distant vacancy of In together may cost less, so there this vacancy may turn into such a pair.", "Separate calculations, on this crystal or similar ones, suggest that, at a charge of −2, −3, −4 or −5, the vacancy may have a lower structure than this search found, in which an atom of another element has left its own site for the empty one. So the values that this is estimated to change most aren't given, and others may be off by some tenths of an eV. The other values and notes are for the structures that were found, which may persist behind a barrier that wasn't calculated."]}, "run_times": {"this_property": ["Our DFT code, r²SCAN DFPT permittivity and Born charges with their ground state (10 atoms, 4×4×4 k-mesh, further k-points of its own for the field's response): 10 s on 4 vCPUs (Intel Xeon 6975P-C).", "Our DFT code, RPA@r²SCAN dielectric matrix at one q-point with its ground state (10 atoms, 4 k-points, 1,286 empty bands, 150 eV screening cutoff): 12 s on 16 vCPUs (AMD EPYC).", "Our DFT code, DD-RSH-CAM single point (10 atoms, 4×4×4 k-mesh): 17 s on 16 vCPUs (AMD EPYC).", "Our DFT code, r²SCAN single point (10 atoms, 4×4×4 k-mesh): 7 s on 4 vCPUs (AMD EPYC).", "Our DFT code, HSE06 single point (10 atoms, 4×4×4 k-mesh): 28 s on 16 vCPUs (AMD EPYC).", "Our DFT code, r²SCAN single point with band energies (10 atoms, 5×5×5 k-mesh, bands at 4 k-points): 13 s on 4 vCPUs (AMD EPYC).", "Our DFT code, r²SCAN DFPT Γ-point phonons, permittivity and Born charges with their ground state (10 atoms, 4×4×4 k-mesh, further k-points of its own for the field's response): 39 s on 4 vCPUs (AMD EPYC).", "pydefect, finite-size charge corrections, 86 runs: 1 to 4 s each on 4 vCPUs, summing to 3.2 min.", "Its runs, timed or not, include those on the perfect crystal, and the semilocal search for the defect's structures."]}}